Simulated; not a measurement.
{"formula": "Ga4As3N", "space_group": "P-43m", "property": "core-level binding energy in X-ray photoemission", "of": {"line": "N 1s"}, "method": {"name": "HSE06 without the valence electrons' spin–orbit coupling, with a core electron taken out of one atom in a supercell of 32 atoms, and the valence electrons relaxed (ΔSCF)", "program": "The DFT code for the core holes in HSE06, with its own PAW data, and the DFT code for the rest", "known_error": "In our tests without moments, this calculation in HSE06 missed 25 measured lines of B to Ti by 0.45 eV on average, mostly on the low side. None of those tests took the electron out of a crystal that is treated as having no gap, as is done here."}, "notes": ["The energies are the calculation's own, with no measured line to set their scale. In the supercell, the DFT code's search for a lower state of the electrons was off. Satellites, vibrations and surfaces are left out."], "caution": "The crystal's structure or ground state is in some doubt; see the notes after the results.", "structure": {"cell": {"a": 5.374}, "sites": [["Ga", "4e", 0.2226, 0.2226, 0.2226], ["As", "3c", 0, 0.5, 0.5], ["N", "1a", 0, 0, 0]], "relaxed_in": "r²SCAN", "starting_structure": "an ordered model of a disordered alloy, made by putting other elements into a structure from the Materials Project or the Crystallography Open Database and relaxing it with the learned potential PET-OMat"}, "values": {"binding_energy_from_the_fermi_level_eV": 396.21, "counted_from": "the Fermi level"}, "ground_state": {"method": "r²SCAN", "program": "dft", "energy_above_hull_meV_per_atom": 221, "magnetic_order": "none"}, "notes_on_the_results": {"notes": ["The same calculation in plain r²SCAN gives 396.87 eV. Part of that difference is the core's own, and alike in all of the element's crystals.", "In rigid bands the hole's electron would lie 0.81 eV above the Fermi level on average, so it was taken out of the supercell. The charged supercell's potential is aligned by the far atoms, with no other correction for its images. The crystal may not screen that charge fully, which would leave the energy a little too low. We haven't tested the supercell's size in HSE06.", "With the hole, the DFT code held the valence electrons' net moment at zero.", "The DFT code warns that the energy may depend on the supercell's size.", "The remaining notes are on the crystal's structure and ground state.", "The ground state's bands, in r²SCAN, touch or overlap only slightly, and that functional can close a real gap."]}, "run_times": {"this_property": ["HSE06 single point (8 atoms, 128 k-points): 35 s on 16 vCPUs (AMD EPYC).", "r²SCAN single point (8 atoms, 128 k-points): 7 s on 4 vCPUs (AMD EPYC).", "HSE06 ΔSCF core-level binding energy from a ground state and a spin-polarised core-hole run (32 atoms, 32 k-points): 4.4 min on 16 vCPUs (Intel Xeon).", "r²SCAN ΔSCF core-level binding energy from a ground state and a spin-polarised core-hole run (32 atoms, 32 k-points): 63 s on 16 vCPUs (Intel Xeon).", "Together these used 97 vCPU-minutes."]}}